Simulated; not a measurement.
{"formula": "Sn3Se4", "space_group": "R-3m", "property": "band gap", "method": {"name": "HSE06, without phonons or spin–orbit coupling, but for the values that name the coupling", "program": "dft", "known_error": "In our tests HSE06 closed several narrow gaps, of up to 0.3 eV, and an optical one of 0.75 eV. A zero can also be false where the real crystal has a lower symmetry."}, "notes": ["The calculation keeps the crystal's symmetry, so it could miss a gap that needs orbitals or charges to order, or atoms to pair."], "structure": {"cell": {"a": 4.046, "c": 39.178}, "sites": [["Sn", "3a", 0, 0, 0], ["Sn", "6c", 0, 0, 0.2409], ["Se", "6c", 0, 0, 0.1295], ["Se", "6c", 0, 0, 0.3756]], "relaxed_in": "r²SCAN+rVV10", "starting_structure": "a calculated one from the Alexandria database"}, "values": {"band_gap_eV": 0.0, "band_gap_with_spin_orbit_eV": 0.0}, "ground_state": {"method": "r²SCAN+rVV10", "program": "dft", "energy_above_hull_meV_per_atom": 39, "band_gap_eV": 0.0, "band_gap_with_spin_orbit_eV": 0.0, "magnetic_order": "none"}, "notes_on_the_results": {"notes": ["When HSE06 is made self-consistent with spin–orbit coupling, there is still no gap."]}, "run_times": {"this_property": ["HSE06 single point with band energies (7 atoms, 100 k-points, bands at 7 k-points): 1.9 min on 16 vCPUs (AMD EPYC).", "r²SCAN+SOC single point with band energies (7 atoms, 128 k-points, with a search for the band edges over many further k-points): 19 s on 16 vCPUs (AMD EPYC).", "HSE06+SOC single point with band energies (7 atoms, 100 k-points, bands at 4 k-points): 4.0 min on 32 vCPUs (AMD EPYC).", "r²SCAN single point, 2 runs (7 atoms): 6 s (64 k-points) and 12 s (432 k-points) on 4 vCPUs (AMD EPYC).", "r²SCAN single point with band energies (7 atoms, 256 k-points, bands at 111 k-points): 18 s on 4 vCPUs (AMD EPYC).", "Together these used 2.7 vCPU-hours."]}}